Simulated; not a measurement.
{"formula": "ScMgPdSn", "space_group": "F-43m", "property": "Mössbauer parameters", "of": {"nucleus": "119Sn"}, "method": {"name": "r²SCAN", "program": "dft", "known_error": "In our tests its isomer shifts missed 27 measured ones by 0.12 mm/s on average, and its splittings were typically a quarter off, and too large for tin(II)."}, "notes": ["The parameters are for atoms at rest. Velocities are for the γ ray of 23.87 keV.", "The isomer shift is against CaSnO₃ or SnO₂, from the density at the nucleus by a straight line that is fitted to the measured shifts of 27 sites. How well it ranks similar crystals hasn't been tested.", "The values leave out spin–orbit coupling."], "values": {"sites": {"Sn": {"isomer_shift_mm_per_s": 1.95, "quadrupole_splitting_mm_per_s": 0}}}, "structure": {"cell": {"a": 6.764}, "sites": [["Sc", "4a", 0, 0, 0], ["Mg", "4b", 0.5, 0.5, 0.5], ["Pd", "4c", 0.25, 0.25, 0.25], ["Sn", "4d", 0.75, 0.75, 0.75]], "relaxed_in": "r²SCAN", "starting_structure": "a calculated one from the Alexandria database"}, "ground_state": {"method": "r²SCAN", "program": "dft", "energy_above_hull_meV_per_atom": 95, "magnetic_order": "none"}, "notes_on_the_results": {"notes": ["By Löwdin's projections, Sn's valence shell holds 1.53 s and 3.66 p electrons. These counts move charge from anions to cations, so they compare only between sites with like neighbours, and to about 0.03 electron. In a few test crystals an s electron was worth about +3.6 mm/s of shift, and a p electron −0.4."]}, "run_times": {"this_property": ["r²SCAN single point with electric field gradients, 2 runs (4 atoms): 24 s (17×17×17 k-mesh) and 49 s (24×24×24 k-mesh) on 4 vCPUs (Intel Xeon).", "r²SCAN single point (4 atoms, 14×14×14 k-mesh): 21 s on 4 vCPUs (Intel Xeon).", "Together these used 6.3 vCPU-minutes."]}}